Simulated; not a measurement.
{"formula": "MnRhIr6", "space_group": "P4/mmm", "property": "altermagnetism and spin splitting", "method": {"name": "r²SCAN", "program": "dft", "known_error": "Its classing of a given order agreed with a second analysis for all 137 antiferromagnets in our tests, so it is as sure as the calculated order and structure."}, "notes": ["In the calculated order, spins are parallel out to 5.41 Å, and opposed in 1/3 of the Mn–Mn pairs at 7.65 Å and in half at 8.56 Å. The real crystal's pattern can be another.", "The values leave out spin–orbit coupling.", "The remaining notes are on the crystal's structure and ground state.", "r²SCAN can give a metal moments that are too large, or that the real one lacks, and can choose the wrong order."], "structure": {"cell": {"a": 3.826, "c": 7.654}, "sites": [["Mn", "1a", 0, 0, 0], ["Rh", "1b", 0, 0, 0.5], ["Ir", "1c", 0.5, 0.5, 0], ["Ir", "1d", 0.5, 0.5, 0.5], ["Ir", "4i", 0, 0.5, 0.2496]], "relaxed_in": "r²SCAN", "starting_structure": "a calculated one from the Alexandria database"}, "values": {"is_altermagnet": false, "largest_spin_moment_within_a_sphere_μB": 3.39}, "ground_state": {"method": "r²SCAN", "program": "dft", "energy_above_hull_meV_per_atom": 30, "magnetic_order": "antiferromagnetic"}, "notes_on_the_results": {"notes": ["It isn't an altermagnet, since a translation takes one spin's atoms to the other's, which makes the two spins' bands the same at every k-point. None of the orders that were searched is one."]}}